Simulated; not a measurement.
{"formula": "Fe3Pt", "space_group": "Pm-3n", "property": "magnetic moments under pressure", "method": {"name": "r²SCAN, from cells of slightly less and more volume with the shape and atoms relaxed, at 0 K", "program": "dft", "known_error": "In our tests of r²SCAN on three strongly magnetic metals, the net moment's fall with pressure was within 12% of the measured one in two of them, but three times too small in YFe₂, and in 29 crystals whose d ln m/d ln V was 1 or more, another meta-GGA found no magnetic order in half, and typically differed by a factor of two in the rest."}, "notes": ["The values leave out spin–orbit coupling.", "The remaining notes are on the crystal's structure and ground state.", "r²SCAN can give a metal moments that are too large, or that the real one lacks, and can choose the wrong order."], "structure": {"cell": {"a": 4.724}, "sites": [["Fe", "6c", 0.25, 0, 0.5], ["Pt", "2a", 0, 0, 0]], "relaxed_in": "r²SCAN", "starting_structure": "a calculated one from the Alexandria database"}, "values": {"log_moment_slope_with_log_volume": 0.43, "hydrostatic_bulk_modulus_GPa": 192}, "ground_state": {"method": "r²SCAN", "program": "dft", "energy_above_hull_meV_per_atom": 0, "magnetic_order": "ferromagnetic"}, "notes_on_the_results": {"notes": ["With 2% less and more volume (steps of 0.02 in ln V), and the shape and atoms relaxed, in the same magnetic order, the pressure changes by +3.98 and −3.69 GPa, which is a bulk modulus of 192 GPa.", "The integral of the spin density's size, which is 2.58 μB per atom, changes by −0.92% when squeezed and by +0.82% when stretched, so d ln m/d ln V is 0.43. The net moment changes by −0.072 and +0.057 μB per formula unit."]}, "run_times": {"this_property": ["r²SCAN relaxation in a fixed cell, 3 runs (8 atoms, 864 k-points, spin-polarised, 1 step): 7 to 10 s each on 16 vCPUs (AMD EPYC), summing to 26 s."]}}